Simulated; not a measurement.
{"formula": "Cs2LiRhCl6", "space_group": "P-3m1", "property": "effective masses", "method": {"name": "r²SCAN+rVV10 without spin–orbit coupling or phonons, as the bare bands' conductivity masses, averaged over each edge's carriers at 300 K", "program": "The DFT code and BoltzTraP2 26.3.1"}, "notes": ["A carrier's mass is the harmonic mean over directions.", "The distance to the next band is the least at one k-point, among the states within 0.1 eV of the edge.", "The remaining notes are on the crystal's structure and ground state.", "In our tests on compounds of Rh, Ir, Pd, Pt or Au with oxygen or a halogen, the gap in r²SCAN+rVV10 was typically 30 to 50% narrower than HSE06's, which may itself be too wide."], "caution": "Some of these results are doubtful; see the notes after them.", "structure": {"cell": {"a": 7.099, "c": 5.964}, "sites": [["Cs", "2d", "1/3", "2/3", 0.246], ["Li", "1a", 0, 0, 0], ["Rh", "1b", 0, 0, 0.5], ["Cl", "6i", 0.1561, 0.8439, 0.7301]], "relaxed_in": "r²SCAN+rVV10", "starting_structure": "a calculated one, made by putting other elements into a structure from the Materials Project or the Crystallography Open Database and relaxing it with the learned potential PET-OMat"}, "values": {"electron_mass_mₑ": 2.5, "electron_masses_by_direction_mₑ": {"in the ab plane": 1.7, "along c": 39}, "electron_density_of_states_mass_mₑ": 7.1, "effective_density_of_conduction_states_at_300_K_per_cm3": 4.8e+20, "conduction_bottom_at": "L", "distance_to_the_next_conduction_band_eV": 0.14, "hole_mass_mₑ": 4.8, "hole_masses_by_direction_mₑ": {"in the ab plane": 6.9, "along c": 3.0}, "hole_density_of_states_mass_mₑ": 8.8, "effective_density_of_valence_states_at_300_K_per_cm3": 6.5e+20, "valence_top_at": "M", "distance_to_the_next_valence_band_eV": 0.0}, "ground_state": {"method": "r²SCAN+rVV10", "program": "dft", "energy_above_hull_meV_per_atom": 0, "magnetic_order": "none"}, "notes_on_the_results": {"on_the_method": {"known_error": "We have no test on bands as narrow as its holes', whose masses depend strongly on the functional, and whose real carriers often hop as small polarons."}}, "run_times": {"this_property": ["r²SCAN+rVV10 single point with band energies (10 atoms, 48 k-points, bands at 31 k-points): 13 s on 4 vCPUs (Intel Xeon).", "r²SCAN+rVV10 single point with band energies, 4 runs (10 atoms, 48 k-points): from 9 s (bands at 205 k-points) to 20 s (bands at 320 k-points) on 16 vCPUs (Intel Xeon), summing to 55 s.", "BoltzTraP2, band interpolation and Boltzmann transport (10 atoms, 5 bands, 401 irreducible k-points): 4 s on 4 vCPUs (AMD EPYC).", "Together these used 16 vCPU-minutes."]}}